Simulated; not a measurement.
{"material": "amorphous La₀.₇Ta₀.₃O₁.₈ on 4H-SiC", "family": "amorphous insulators on GaN and silicon carbide", "design": {"channel": "4H-SiC", "host": "La", "guest": "Ta", "share": 0.3, "nitrogen": 0}, "what": "one periodic stack of amorphous La₀.₇Ta₀.₃O₁.₈ and 4H-SiC(0001), with two interfaces", "formula": "La21Ta9C120H24O66Si120", "method": "Quenched from the melt with the learned potential PET-MAD, and partly relaxed in r²SCAN with the channel's inner planes held. The barriers use this stack's line-up, HSE06 edges for the channel, and dielectric-dependent PBE0 edges for the vibrating glass. The channel is two mirrored halves, whose backs are capped with hydrogen and face each other across a gap.", "check_against_measurements": {"summary": "Barriers for holes were compared with 18 photoemission values from three groups, mostly of simple oxides on GaN. A change of insulator within one group's values was 0.63 eV off, against 1.03 eV for predicting no change, but among the metal oxides alone it was hardly better than predicting no change. Barriers for electrons failed the same check (1.6 eV off, no better than no change), and oxynitrides, the interface's own dipole and the other properties are unchecked.", "properties": {"barrier for holes": {"bar": "missed, with an error in a change of 0.63 eV, where 0.5 was allowed and predicting no change gives 1.03", "least_change_taken_as_resolved": "0.65 eV"}}, "failed": {"barrier for electrons": "an error in a change of 1.63 eV, against a bar of 0.50 and 1.60 for predicting no change"}}, "known_limit": "Against 12 measured cases on GaN and SiC, ten of this method's conduction edges were within about 0.8 eV, as often high as low. MgO's was about 3 eV too low, and that of an oxide of Al and Ti 1.5 eV too high. So a change in the barrier for electrons between insulators was no better than predicting none.", "caveats": ["By our own rule, a cell is partly crystallised if its cations' strongest Bragg peak is over half a perfect crystal's. Glassy ones have 0.15 to 0.4 of it, and some lie between.", "The hybrid's gaps of these glasses can miss those of real films by about 2 eV either way. Silica's is 9.9 eV against a measured 8.9 (Afanas'ev and Stesmans, 2000), and MgO's barriers on GaN are 2.3 eV for holes and 0.1 for electrons, against a measured 1.2 and 2.8 (Supardan and colleagues, 2019)."], "quench_ps": 14.4, "partly_crystallised": false, "strongest_bragg_peak_of_the_cations": 0.275, "barriers_ev": {"electrons": 0.076, "holes": 2.457}, "r2scan_gap_at_one_k_point_ev": 2.255, "largest_force_left_ev_angstrom": 0.158, "structure_from_learned_potential": {"lattice_angstrom": [[9.228, 5.328, 0.0], [-9.228, 5.328, 0.0], [0.0, 0.0, 44.379]], "sites_fractional": [["Si", 0.0006, 0.5079, 0.6183], ["Si", 0.1714, 0.8363, 0.6192], ["Si", 0.0003, 0.0014, 0.6167], ["Si", 0.1661, 0.3331, 0.6171], ["Si", 0.3305, 0.666, 0.6187], ["Si", 0.3346, 0.1693, 0.6156], ["Si", 0.5008, 0.5025, 0.6168], ["Si", 0.6637, 0.8329, 0.6168], ["Si", 0.5071, 0.0034, 0.6184], ["Si", 0.6658, 0.3351, 0.6163], ["Si", 0.8291, 0.6683, 0.6188], ["Si", 0.8397, 0.1785, 0.6162], ["C", 0.1677, 0.6704, 0.6035], ["C", 0.3374, 0.0027, 0.6043], ["C", 0.1663, 0.1669, 0.6026], ["C", 0.3333, 0.5005, 0.604], ["C", 0.4986, 0.8332, 0.6036], ["C", 0.4998, 0.336, 0.6025], ["C", 0.6662, 0.6687, 0.603], ["C", 0.8326, 0.0028, 0.6042], ["C", 0.6689, 0.1704, 0.603], ["C", 0.832, 0.5034, 0.604], ["C", 0.0003, 0.8332, 0.6048], ["C", 0.0054, 0.3424, 0.6028], ["Si", 0.1669, 0.6673, 0.5612], ["Si", 0.334, 0.9999, 0.5612], ["Si", 0.1665, 0.1666, 0.5603], ["Si", 0.3331, 0.5002, 0.561], ["Si", 0.4993, 0.8331, 0.561], ["Si", 0.4999, 0.3338, 0.5602], ["Si", 0.6666, 0.6669, 0.5606], ["Si", 0.8329, 0.0002, 0.5609], ["Si", 0.6667, 0.1671, 0.5606], ["Si", 0.8334, 0.5009, 0.5611], ["Si", 0.0001, 0.8327, 0.5614], ["Si", 0.0013, 0.3356, 0.5606], ["C", 0.1667, 0.5, 0.5467], ["C", 0.3333, 0.8333, 0.5467], ["C", 0.1667, 1.0, 0.5467], ["C", 0.3333, 0.3333, 0.5467], ["C", 0.5, 0.6667, 0.5467], ["C", 0.5, 0.1667, 0.5467], ["C", 0.6667, 0.5, 0.5467], ["C", 0.8333, 0.8333, 0.5467], ["C", 0.6667, 1.0, 0.5467], ["C", 0.8333, 0.3333, 0.5467], ["C", 0.0, 0.6667, 0.5467], ["C", 0.0, 0.1667, 0.5467], ["Si", 0.1667, 0.5, 0.504], ["Si", 0.3333, 0.8333, 0.504], ["Si", 0.1667, 1.0, 0.504], ["Si", 0.3333, 0.3333, 0.504], ["Si", 0.5, 0.6667, 0.504], ["Si", 0.5, 0.1667, 0.504], ["Si", 0.6667, 0.5, 0.504], ["Si", 0.8333, 0.8333, 0.504], ["Si", 0.6667, 1.0, 0.504], ["Si", 0.8333, 0.3333, 0.504], ["Si", 0.0, 0.6667, 0.504], ["Si", 0.0, 0.1667, 0.504], ["C", 0.1667, 0.6667, 0.4898], ["C", 0.3333, 0.0, 0.4898], ["C", 0.1667, 0.1667, 0.4898], ["C", 0.3333, 0.5, 0.4898], ["C", 0.5, 0.8333, 0.4898], ["C", 0.5, 0.3333, 0.4898], ["C", 0.6667, 0.6667, 0.4898], ["C", 0.8333, 0.0, 0.4898], ["C", 0.6667, 0.1667, 0.4898], ["C", 0.8333, 0.5, 0.4898], ["C", 0.0, 0.8333, 0.4898], ["C", 0.0, 0.3333, 0.4898], ["Si", 0.1667, 0.6667, 0.4473], ["Si", 0.3333, 0.0, 0.4473], ["Si", 0.1667, 0.1667, 0.4473], ["Si", 0.3333, 0.5, 0.4473], ["Si", 0.5, 0.8333, 0.4473], ["Si", 0.5, 0.3333, 0.4473], ["Si", 0.6667, 0.6667, 0.4473], ["Si", 0.8333, 0.0, 0.4473], ["Si", 0.6667, 0.1667, 0.4473], ["Si", 0.8333, 0.5, 0.4473], ["Si", 0.0, 0.8333, 0.4473], ["Si", 0.0, 0.3333, 0.4473], ["C", 1.0, 0.5, 0.4332], ["C", 0.1667, 0.8333, 0.4332], ["C", 0.0, 0.0, 0.4332], ["C", 0.1667, 0.3333, 0.4332], ["C", 0.3333, 0.6667, 0.4332], ["C", 0.3333, 0.1667, 0.4332], ["C", 0.5, 0.5, 0.4332], ["C", 0.6667, 0.8333, 0.4332], ["C", 0.5, 1.0, 0.4332], ["C", 0.6667, 0.3333, 0.4332], ["C", 0.8333, 0.6667, 0.4332], ["C", 0.8333, 0.1667, 0.4332], ["Si", 1.0, 0.5, 0.3906], ["Si", 0.1667, 0.8333, 0.3906], ["Si", 0.0, 0.0, 0.3906], ["Si", 0.1667, 0.3333, 0.3906], ["Si", 0.3333, 0.6667, 0.3906], ["Si", 0.3333, 0.1667, 0.3906], ["Si", 0.5, 0.5, 0.3906], ["Si", 0.6667, 0.8333, 0.3906], ["Si", 0.5, 1.0, 0.3906], ["Si", 0.6667, 0.3333, 0.3906], ["Si", 0.8333, 0.6667, 0.3906], ["Si", 0.8333, 0.1667, 0.3906], ["C", 0.1667, 0.6667, 0.3764], ["C", 0.3333, 0.0, 0.3764], ["C", 0.1667, 0.1667, 0.3764], ["C", 0.3333, 0.5, 0.3764], ["C", 0.5, 0.8333, 0.3764], ["C", 0.5, 0.3333, 0.3764], ["C", 0.6667, 0.6667, 0.3764], ["C", 0.8333, 0.0, 0.3764], ["C", 0.6667, 0.1667, 0.3764], ["C", 0.8333, 0.5, 0.3764], ["C", 0.0, 0.8333, 0.3764], ["C", 0.0, 0.3333, 0.3764], ["H", 0.1667, 0.6667, 0.3522], ["H", 0.3333, 0.0, 0.3522], ["H", 0.1667, 0.1667, 0.3522], ["H", 0.3333, 0.5, 0.3522], ["H", 0.5, 0.8333, 0.3522], ["H", 0.5, 0.3333, 0.3522], ["H", 0.6667, 0.6667, 0.3522], ["H", 0.8333, 0.0, 0.3522], ["H", 0.6667, 0.1667, 0.3522], ["H", 0.8333, 0.5, 0.3522], ["H", 0.0, 0.8333, 0.3522], ["H", 0.0, 0.3333, 0.3522], ["Si", 0.003, 0.5031, 0.9992], ["Si", 0.1664, 0.8351, 0.9984], ["Si", 0.9968, 0.0024, 0.9993], ["Si", 0.1564, 0.3282, 0.9996], ["Si", 0.3338, 0.6635, 0.9993], ["Si", 0.3307, 0.1698, 0.9995], ["Si", 0.5108, 0.5086, 0.0009], ["Si", 0.6673, 0.8379, 0.0014], ["Si", 0.4962, 0.0034, 0.9984], ["Si", 0.6611, 0.3315, 0.0002], ["Si", 0.8347, 0.6698, 0.0005], ["Si", 0.8291, 0.1716, 0.9999], ["C", 0.169, 0.6696, 0.0133], ["C", 0.3312, 0.0024, 0.0133], ["C", 0.164, 0.1666, 0.0138], ["C", 0.3332, 0.4967, 0.0128], ["C", 0.4977, 0.8356, 0.0129], ["C", 0.4984, 0.3356, 0.0141], ["C", 0.6714, 0.6734, 0.0155], ["C", 0.8326, 0.005, 0.0141], ["C", 0.6612, 0.1664, 0.0142], ["C", 0.8318, 0.5, 0.0129], ["C", 0.0008, 0.8359, 0.0133], ["C", 0.997, 0.3358, 0.0146], ["Si", 0.1672, 0.6673, 0.0563], ["Si", 0.3329, 0.0003, 0.0563], ["Si", 0.1662, 0.1665, 0.0566], ["Si", 0.333, 0.499, 0.0562], ["Si", 0.4993, 0.8341, 0.0563], ["Si", 0.4994, 0.3334, 0.0568], ["Si", 0.6677, 0.6679, 0.0575], ["Si", 0.8335, 0.0011, 0.0567], ["Si", 0.6654, 0.1663, 0.0567], ["Si", 0.8331, 0.4997, 0.0563], ["Si", 0.0004, 0.834, 0.0564], ["Si", 0.9996, 0.3339, 0.0568], ["C", 0.1667, 0.5, 0.0708], ["C", 0.3333, 0.8333, 0.0708], ["C", 0.1667, 1.0, 0.0708], ["C", 0.3333, 0.3333, 0.0708], ["C", 0.5, 0.6667, 0.0708], ["C", 0.5, 0.1667, 0.0708], ["C", 0.6667, 0.5, 0.0708], ["C", 0.8333, 0.8333, 0.0708], ["C", 0.6667, 1.0, 0.0708], ["C", 0.8333, 0.3333, 0.0708], ["C", 0.0, 0.6667, 0.0708], ["C", 0.0, 0.1667, 0.0708], ["Si", 0.1667, 0.5, 0.1135], ["Si", 0.3333, 0.8333, 0.1135], ["Si", 0.1667, 1.0, 0.1135], ["Si", 0.3333, 0.3333, 0.1135], ["Si", 0.5, 0.6667, 0.1135], ["Si", 0.5, 0.1667, 0.1135], ["Si", 0.6667, 0.5, 0.1135], ["Si", 0.8333, 0.8333, 0.1135], ["Si", 0.6667, 1.0, 0.1135], ["Si", 0.8333, 0.3333, 0.1135], ["Si", 0.0, 0.6667, 0.1135], ["Si", 0.0, 0.1667, 0.1135], ["C", 0.1667, 0.6667, 0.1277], ["C", 0.3333, 0.0, 0.1277], ["C", 0.1667, 0.1667, 0.1277], ["C", 0.3333, 0.5, 0.1277], ["C", 0.5, 0.8333, 0.1277], ["C", 0.5, 0.3333, 0.1277], ["C", 0.6667, 0.6667, 0.1277], ["C", 0.8333, 0.0, 0.1277], ["C", 0.6667, 0.1667, 0.1277], ["C", 0.8333, 0.5, 0.1277], ["C", 0.0, 0.8333, 0.1277], ["C", 0.0, 0.3333, 0.1277], ["Si", 0.1667, 0.6667, 0.1702], ["Si", 0.3333, 0.0, 0.1702], ["Si", 0.1667, 0.1667, 0.1702], ["Si", 0.3333, 0.5, 0.1702], ["Si", 0.5, 0.8333, 0.1702], ["Si", 0.5, 0.3333, 0.1702], ["Si", 0.6667, 0.6667, 0.1702], ["Si", 0.8333, 0.0, 0.1702], ["Si", 0.6667, 0.1667, 0.1702], ["Si", 0.8333, 0.5, 0.1702], ["Si", 0.0, 0.8333, 0.1702], ["Si", 0.0, 0.3333, 0.1702], ["C", 1.0, 0.5, 0.1843], ["C", 0.1667, 0.8333, 0.1843], ["C", 0.0, 0.0, 0.1843], ["C", 0.1667, 0.3333, 0.1843], ["C", 0.3333, 0.6667, 0.1843], ["C", 0.3333, 0.1667, 0.1843], ["C", 0.5, 0.5, 0.1843], ["C", 0.6667, 0.8333, 0.1843], ["C", 0.5, 1.0, 0.1843], ["C", 0.6667, 0.3333, 0.1843], ["C", 0.8333, 0.6667, 0.1843], ["C", 0.8333, 0.1667, 0.1843], ["Si", 1.0, 0.5, 0.2269], ["Si", 0.1667, 0.8333, 0.2269], ["Si", 0.0, 0.0, 0.2269], ["Si", 0.1667, 0.3333, 0.2269], ["Si", 0.3333, 0.6667, 0.2269], ["Si", 0.3333, 0.1667, 0.2269], ["Si", 0.5, 0.5, 0.2269], ["Si", 0.6667, 0.8333, 0.2269], ["Si", 0.5, 1.0, 0.2269], ["Si", 0.6667, 0.3333, 0.2269], ["Si", 0.8333, 0.6667, 0.2269], ["Si", 0.8333, 0.1667, 0.2269], ["C", 0.1667, 0.6667, 0.2412], ["C", 0.3333, 0.0, 0.2412], ["C", 0.1667, 0.1667, 0.2412], ["C", 0.3333, 0.5, 0.2412], ["C", 0.5, 0.8333, 0.2412], ["C", 0.5, 0.3333, 0.2412], ["C", 0.6667, 0.6667, 0.2412], ["C", 0.8333, 0.0, 0.2412], ["C", 0.6667, 0.1667, 0.2412], ["C", 0.8333, 0.5, 0.2412], ["C", 0.0, 0.8333, 0.2412], ["C", 0.0, 0.3333, 0.2412], ["H", 0.1667, 0.6667, 0.2653], ["H", 0.3333, 0.0, 0.2653], ["H", 0.1667, 0.1667, 0.2653], ["H", 0.3333, 0.5, 0.2653], ["H", 0.5, 0.8333, 0.2653], ["H", 0.5, 0.3333, 0.2653], ["H", 0.6667, 0.6667, 0.2653], ["H", 0.8333, 0.0, 0.2653], ["H", 0.6667, 0.1667, 0.2653], ["H", 0.8333, 0.5, 0.2653], ["H", 0.0, 0.8333, 0.2653], ["H", 0.0, 0.3333, 0.2653], ["O", 0.8115, 0.6731, 0.656], ["O", 0.0266, 0.1642, 0.7079], ["Ta", 0.4119, 0.652, 0.8061], ["La", 0.0018, 0.7507, 0.6931], ["O", 0.7921, 0.8204, 0.7093], ["O", 0.8112, 0.8925, 0.9118], ["La", 0.8426, 0.4589, 0.9291], ["O", 0.4239, 0.8415, 0.8784], ["Ta", 0.7145, 0.7241, 0.9367], ["O", 0.3368, 0.0215, 0.9084], ["O", 0.2901, 0.2078, 0.7661], ["O", 0.3761, 0.4826, 0.8252], ["O", 0.6431, 0.3313, 0.6532], ["O", 0.6418, 0.3186, 0.9628], ["Ta", 0.4867, 0.1761, 0.9326], ["La", 0.972, 0.0272, 0.8401], ["La", 0.9264, 0.1561, 0.924], ["O", 0.0638, 0.9062, 0.8689], ["Ta", 0.9777, 0.3216, 0.7835], ["O", 0.514, 0.5057, 0.6542], ["O", 0.1321, 0.1681, 0.8947], ["La", 0.1603, 0.7194, 0.771], ["La", 0.6198, 0.813, 0.871], ["O", 0.496, 0.1889, 0.7069], ["O", 0.847, 0.2921, 0.7121], ["O", 0.1542, 0.6742, 0.7161], ["O", 0.7885, 0.0556, 0.863], ["O", 0.9975, 0.5237, 0.6549], ["La", 0.661, 0.874, 0.7621], ["La", 0.1193, 0.498, 0.8622], ["O", 0.3365, 0.9819, 0.7895], ["O", 0.4836, 0.0115, 0.9606], ["La", 0.6675, 0.2324, 0.7432], ["O", 0.5272, 0.0023, 0.6548], ["La", 0.2789, 0.9015, 0.8508], ["O", 0.9321, 0.3489, 0.8939], ["O", 0.8348, 0.6734, 0.9627], ["La", 0.8147, 0.6604, 0.7937], ["O", 0.1333, 0.3118, 0.9631], ["La", 0.7239, 0.2315, 0.8594], ["O", 0.623, 0.4975, 0.7065], ["La", 0.0607, 0.0305, 0.7527], ["Ta", 0.6422, 0.6755, 0.6851], ["O", 0.3282, 0.3191, 0.7005], ["O", 0.8397, 0.6662, 0.9045], ["La", 0.7742, 0.0521, 0.6883], ["O", 0.3636, 0.6642, 0.7657], ["O", 0.2228, 0.1461, 0.8243], ["Ta", 0.5063, 0.3255, 0.6812], ["O", 0.1573, 0.005, 0.7055], ["O", 0.5691, 0.8319, 0.8157], ["La", 0.339, 0.4339, 0.936], ["Ta", 0.3877, 0.1709, 0.7994], ["O", 0.6577, 0.8189, 0.6547], ["O", 0.3401, 0.6502, 0.9624], ["O", 0.9332, 0.4677, 0.7776], ["O", 0.3229, 0.6592, 0.6552], ["O", 0.1825, 0.8415, 0.656], ["O", 0.4751, 0.3242, 0.9109], ["La", 0.0903, 0.9486, 0.9232], ["O", 0.5649, 0.3199, 0.7827], ["O", 0.8579, 0.2064, 0.6521], ["O", 0.1683, 0.8375, 0.9612], ["O", 0.5589, 0.6418, 0.9105], ["O", 0.0008, 0.2976, 0.8244], ["O", 0.819, 0.1807, 0.9637], ["O", 0.8776, 0.916, 0.7885], ["O", 0.2585, 0.6765, 0.8204], ["O", 0.6466, 0.2019, 0.9085], ["O", 0.6697, 0.832, 0.9642], ["O", 0.1604, 0.3138, 0.6541], ["O", 0.0112, 0.0123, 0.654], ["O", 0.3363, 0.1767, 0.9619], ["La", 0.4033, 0.4495, 0.7474], ["O", 0.8377, 0.4925, 0.8527], ["Ta", 0.9249, 0.6914, 0.8643], ["O", 0.0313, 0.7386, 0.8221], ["O", 0.1033, 0.6942, 0.8844], ["O", 0.3368, 0.1847, 0.6534], ["La", 0.3436, 0.3085, 0.8668], ["La", 0.0702, 0.4299, 0.6913], ["O", 0.0113, 0.5109, 0.9626], ["O", 0.9968, 0.7813, 0.753], ["O", 0.4739, 0.1739, 0.8395], ["La", 0.3205, 0.7944, 0.9279], ["O", 0.5476, 0.5353, 0.9644], ["O", 0.9906, 0.0054, 0.9626], ["O", 0.5936, 0.9865, 0.7261], ["O", 0.7944, 0.7454, 0.8443], ["La", 0.3789, 0.8357, 0.6903], ["O", 0.2864, 0.4799, 0.8874], ["Ta", 0.1586, 0.1529, 0.6815], ["O", 0.8162, 0.148, 0.7721], ["O", 0.4937, 0.668, 0.7081], ["O", 0.1357, 0.3616, 0.76], ["O", 0.5852, 0.6335, 0.7783]]}, "structure_after_r2scan": {"lattice_angstrom": [[9.228, 5.328, 0.0], [-9.228, 5.328, 0.0], [0.0, 0.0, 44.379]], "sites_fractional": [["Si", 0.9994, 0.5059, 0.6179], ["Si", 0.1708, 0.8339, 0.6194], ["Si", 0.0, 0.9985, 0.617], ["Si", 0.1666, 0.3306, 0.6173], ["Si", 0.3299, 0.663, 0.6183], ["Si", 0.334, 0.1663, 0.6158], ["Si", 0.5002, 0.4991, 0.6168], ["Si", 0.6628, 0.8297, 0.6171], ["Si", 0.5068, 0.0005, 0.6185], ["Si", 0.6656, 0.3324, 0.6161], ["Si", 0.8294, 0.6659, 0.6188], ["Si", 0.8392, 0.1761, 0.6164], ["C", 0.1673, 0.6684, 0.6035], ["C", 0.337, 0.0003, 0.6044], ["C", 0.1659, 0.1644, 0.6028], ["C", 0.3332, 0.498, 0.6039], ["C", 0.4983, 0.8308, 0.6036], ["C", 0.4992, 0.3331, 0.6025], ["C", 0.666, 0.6663, 0.6031], ["C", 0.8323, 0.0004, 0.6046], ["C", 0.6686, 0.1678, 0.6029], ["C", 0.8311, 0.5012, 0.6037], ["C", 0.0002, 0.8313, 0.6048], ["C", 0.0052, 0.3401, 0.603], ["Si", 0.1668, 0.6671, 0.5612], ["Si", 0.334, 0.9995, 0.5613], ["Si", 0.1664, 0.1662, 0.5605], ["Si", 0.333, 0.4997, 0.561], ["Si", 0.4993, 0.8326, 0.5611], ["Si", 0.4997, 0.3333, 0.5603], ["Si", 0.6665, 0.6665, 0.5607], ["Si", 0.8328, 0.9998, 0.5611], ["Si", 0.6667, 0.1666, 0.5607], ["Si", 0.8331, 0.5005, 0.561], ["Si", 0.0001, 0.8323, 0.5614], ["Si", 0.0015, 0.3353, 0.5608], ["C", 0.1667, 0.5, 0.5467], ["C", 0.3333, 0.8333, 0.5467], ["C", 0.1667, 1.0, 0.5467], ["C", 0.3333, 0.3333, 0.5467], ["C", 0.5, 0.6667, 0.5467], ["C", 0.5, 0.1667, 0.5467], ["C", 0.6667, 0.5, 0.5467], ["C", 0.8333, 0.8333, 0.5467], ["C", 0.6667, 1.0, 0.5467], ["C", 0.8333, 0.3333, 0.5467], ["C", 0.0, 0.6667, 0.5467], ["C", 0.0, 0.1667, 0.5467], ["Si", 0.1667, 0.5, 0.504], ["Si", 0.3333, 0.8333, 0.504], ["Si", 0.1667, 1.0, 0.504], ["Si", 0.3333, 0.3333, 0.504], ["Si", 0.5, 0.6667, 0.504], ["Si", 0.5, 0.1667, 0.504], ["Si", 0.6667, 0.5, 0.504], ["Si", 0.8333, 0.8333, 0.504], ["Si", 0.6667, 1.0, 0.504], ["Si", 0.8333, 0.3333, 0.504], ["Si", 0.0, 0.6667, 0.504], ["Si", 0.0, 0.1667, 0.504], ["C", 0.1667, 0.6667, 0.4898], ["C", 0.3333, 0.0, 0.4898], ["C", 0.1667, 0.1667, 0.4898], ["C", 0.3333, 0.5, 0.4898], ["C", 0.5, 0.8333, 0.4898], ["C", 0.5, 0.3333, 0.4898], ["C", 0.6667, 0.6667, 0.4898], ["C", 0.8333, 0.0, 0.4898], ["C", 0.6667, 0.1667, 0.4898], ["C", 0.8333, 0.5, 0.4898], ["C", 0.0, 0.8333, 0.4898], ["C", 0.0, 0.3333, 0.4898], ["Si", 0.1667, 0.6667, 0.4473], ["Si", 0.3333, 0.0, 0.4473], ["Si", 0.1667, 0.1667, 0.4473], ["Si", 0.3333, 0.5, 0.4473], ["Si", 0.5, 0.8333, 0.4473], ["Si", 0.5, 0.3333, 0.4473], ["Si", 0.6667, 0.6667, 0.4473], ["Si", 0.8333, 0.0, 0.4473], ["Si", 0.6667, 0.1667, 0.4473], ["Si", 0.8333, 0.5, 0.4473], ["Si", 0.0, 0.8333, 0.4473], ["Si", 0.0, 0.3333, 0.4473], ["C", 1.0, 0.5, 0.4332], ["C", 0.1667, 0.8333, 0.4332], ["C", 0.0, 0.0, 0.4332], ["C", 0.1667, 0.3333, 0.4332], ["C", 0.3333, 0.6667, 0.4332], ["C", 0.3333, 0.1667, 0.4332], ["C", 0.5, 0.5, 0.4332], ["C", 0.6667, 0.8333, 0.4332], ["C", 0.5, 1.0, 0.4332], ["C", 0.6667, 0.3333, 0.4332], ["C", 0.8333, 0.6667, 0.4332], ["C", 0.8333, 0.1667, 0.4332], ["Si", 1.0, 0.5, 0.3906], ["Si", 0.1667, 0.8333, 0.3906], ["Si", 0.0, 0.0, 0.3906], ["Si", 0.1667, 0.3333, 0.3906], ["Si", 0.3333, 0.6667, 0.3906], ["Si", 0.3333, 0.1667, 0.3906], ["Si", 0.5, 0.5, 0.3906], ["Si", 0.6667, 0.8333, 0.3906], ["Si", 0.5, 1.0, 0.3906], ["Si", 0.6667, 0.3333, 0.3906], ["Si", 0.8333, 0.6667, 0.3906], ["Si", 0.8333, 0.1667, 0.3906], ["C", 0.1667, 0.6667, 0.3764], ["C", 0.3333, 0.0, 0.3764], ["C", 0.1667, 0.1667, 0.3764], ["C", 0.3333, 0.5, 0.3764], ["C", 0.5, 0.8333, 0.3764], ["C", 0.5, 0.3333, 0.3764], ["C", 0.6667, 0.6667, 0.3764], ["C", 0.8333, 0.0, 0.3764], ["C", 0.6667, 0.1667, 0.3764], ["C", 0.8333, 0.5, 0.3764], ["C", 0.0, 0.8333, 0.3764], ["C", 0.0, 0.3333, 0.3764], ["H", 0.1667, 0.6667, 0.3522], ["H", 0.3333, 0.0, 0.3522], ["H", 0.1667, 0.1667, 0.3522], ["H", 0.3333, 0.5, 0.3522], ["H", 0.5, 0.8333, 0.3522], ["H", 0.5, 0.3333, 0.3522], ["H", 0.6667, 0.6667, 0.3522], ["H", 0.8333, 0.0, 0.3522], ["H", 0.6667, 0.1667, 0.3522], ["H", 0.8333, 0.5, 0.3522], ["H", 0.0, 0.8333, 0.3522], ["H", 0.0, 0.3333, 0.3522], ["Si", 0.0032, 0.501, 0.9993], ["Si", 0.1667, 0.8321, 0.9992], ["Si", 0.9982, 0.0002, 0.9994], ["Si", 0.156, 0.3252, 0.0], ["Si", 0.3339, 0.66, 0.9999], ["Si", 0.3309, 0.1669, 0.9999], ["Si", 0.51, 0.5053, 0.0014], ["Si", 0.668, 0.835, 0.0011], ["Si", 0.4968, 0.0004, 0.999], ["Si", 0.6611, 0.3289, 0.9999], ["Si", 0.8351, 0.667, 0.0008], ["Si", 0.83, 0.1702, 0.9998], ["C", 0.1692, 0.6669, 0.0137], ["C", 0.3317, 0.0001, 0.0137], ["C", 0.1645, 0.1642, 0.0142], ["C", 0.3329, 0.4939, 0.0134], ["C", 0.4988, 0.833, 0.013], ["C", 0.4989, 0.3332, 0.0143], ["C", 0.6714, 0.6711, 0.0156], ["C", 0.8331, 0.0029, 0.0138], ["C", 0.6621, 0.1645, 0.0142], ["C", 0.8317, 0.4974, 0.013], ["C", 0.0009, 0.8336, 0.0137], ["C", 0.9973, 0.3339, 0.0147], ["Si", 0.1672, 0.6667, 0.0563], ["Si", 0.3329, 0.9999, 0.0564], ["Si", 0.1662, 0.166, 0.0566], ["Si", 0.3328, 0.4982, 0.0564], ["Si", 0.4996, 0.8337, 0.0563], ["Si", 0.4995, 0.3329, 0.0568], ["Si", 0.6678, 0.6676, 0.0574], ["Si", 0.8335, 0.0008, 0.0565], ["Si", 0.6655, 0.1661, 0.0566], ["Si", 0.8329, 0.499, 0.0563], ["Si", 0.0004, 0.8336, 0.0564], ["Si", 0.9994, 0.3335, 0.0567], ["C", 0.1667, 0.5, 0.0708], ["C", 0.3333, 0.8333, 0.0708], ["C", 0.1667, 1.0, 0.0708], ["C", 0.3333, 0.3333, 0.0708], ["C", 0.5, 0.6667, 0.0708], ["C", 0.5, 0.1667, 0.0708], ["C", 0.6667, 0.5, 0.0708], ["C", 0.8333, 0.8333, 0.0708], ["C", 0.6667, 1.0, 0.0708], ["C", 0.8333, 0.3333, 0.0708], ["C", 0.0, 0.6667, 0.0708], ["C", 0.0, 0.1667, 0.0708], ["Si", 0.1667, 0.5, 0.1135], ["Si", 0.3333, 0.8333, 0.1135], ["Si", 0.1667, 1.0, 0.1135], ["Si", 0.3333, 0.3333, 0.1135], ["Si", 0.5, 0.6667, 0.1135], ["Si", 0.5, 0.1667, 0.1135], ["Si", 0.6667, 0.5, 0.1135], ["Si", 0.8333, 0.8333, 0.1135], ["Si", 0.6667, 1.0, 0.1135], ["Si", 0.8333, 0.3333, 0.1135], ["Si", 0.0, 0.6667, 0.1135], ["Si", 0.0, 0.1667, 0.1135], ["C", 0.1667, 0.6667, 0.1277], ["C", 0.3333, 0.0, 0.1277], ["C", 0.1667, 0.1667, 0.1277], ["C", 0.3333, 0.5, 0.1277], ["C", 0.5, 0.8333, 0.1277], ["C", 0.5, 0.3333, 0.1277], ["C", 0.6667, 0.6667, 0.1277], ["C", 0.8333, 0.0, 0.1277], ["C", 0.6667, 0.1667, 0.1277], ["C", 0.8333, 0.5, 0.1277], ["C", 0.0, 0.8333, 0.1277], ["C", 0.0, 0.3333, 0.1277], ["Si", 0.1667, 0.6667, 0.1702], ["Si", 0.3333, 0.0, 0.1702], ["Si", 0.1667, 0.1667, 0.1702], ["Si", 0.3333, 0.5, 0.1702], ["Si", 0.5, 0.8333, 0.1702], ["Si", 0.5, 0.3333, 0.1702], ["Si", 0.6667, 0.6667, 0.1702], ["Si", 0.8333, 0.0, 0.1702], ["Si", 0.6667, 0.1667, 0.1702], ["Si", 0.8333, 0.5, 0.1702], ["Si", 0.0, 0.8333, 0.1702], ["Si", 0.0, 0.3333, 0.1702], ["C", 1.0, 0.5, 0.1843], ["C", 0.1667, 0.8333, 0.1843], ["C", 0.0, 0.0, 0.1843], ["C", 0.1667, 0.3333, 0.1843], ["C", 0.3333, 0.6667, 0.1843], ["C", 0.3333, 0.1667, 0.1843], ["C", 0.5, 0.5, 0.1843], ["C", 0.6667, 0.8333, 0.1843], ["C", 0.5, 1.0, 0.1843], ["C", 0.6667, 0.3333, 0.1843], ["C", 0.8333, 0.6667, 0.1843], ["C", 0.8333, 0.1667, 0.1843], ["Si", 1.0, 0.5, 0.2269], ["Si", 0.1667, 0.8333, 0.2269], ["Si", 0.0, 0.0, 0.2269], ["Si", 0.1667, 0.3333, 0.2269], ["Si", 0.3333, 0.6667, 0.2269], ["Si", 0.3333, 0.1667, 0.2269], ["Si", 0.5, 0.5, 0.2269], ["Si", 0.6667, 0.8333, 0.2269], ["Si", 0.5, 1.0, 0.2269], ["Si", 0.6667, 0.3333, 0.2269], ["Si", 0.8333, 0.6667, 0.2269], ["Si", 0.8333, 0.1667, 0.2269], ["C", 0.1667, 0.6667, 0.2412], ["C", 0.3333, 0.0, 0.2412], ["C", 0.1667, 0.1667, 0.2412], ["C", 0.3333, 0.5, 0.2412], ["C", 0.5, 0.8333, 0.2412], ["C", 0.5, 0.3333, 0.2412], ["C", 0.6667, 0.6667, 0.2412], ["C", 0.8333, 0.0, 0.2412], ["C", 0.6667, 0.1667, 0.2412], ["C", 0.8333, 0.5, 0.2412], ["C", 0.0, 0.8333, 0.2412], ["C", 0.0, 0.3333, 0.2412], ["H", 0.1667, 0.6667, 0.2653], ["H", 0.3333, 0.0, 0.2653], ["H", 0.1667, 0.1667, 0.2653], ["H", 0.3333, 0.5, 0.2653], ["H", 0.5, 0.8333, 0.2653], ["H", 0.5, 0.3333, 0.2653], ["H", 0.6667, 0.6667, 0.2653], ["H", 0.8333, 0.0, 0.2653], ["H", 0.6667, 0.1667, 0.2653], ["H", 0.8333, 0.5, 0.2653], ["H", 0.0, 0.8333, 0.2653], ["H", 0.0, 0.3333, 0.2653], ["O", 0.8132, 0.6698, 0.6562], ["O", 0.0229, 0.167, 0.7062], ["Ta", 0.4326, 0.6359, 0.8061], ["La", 0.0036, 0.7489, 0.694], ["O", 0.7901, 0.8068, 0.7095], ["O", 0.8097, 0.8732, 0.9117], ["La", 0.8438, 0.4371, 0.9281], ["O", 0.4291, 0.8241, 0.8805], ["Ta", 0.7085, 0.7083, 0.9372], ["O", 0.332, 0.0034, 0.9106], ["O", 0.4066, 0.233, 0.7669], ["O", 0.4405, 0.5096, 0.8335], ["O", 0.6461, 0.3264, 0.653], ["O", 0.6405, 0.3133, 0.9625], ["Ta", 0.4831, 0.1636, 0.933], ["La", 0.9789, 0.0185, 0.8441], ["La", 0.915, 0.1319, 0.9244], ["O", 0.0686, 0.8796, 0.8693], ["Ta", 0.989, 0.2799, 0.7828], ["O", 0.5127, 0.4981, 0.6543], ["O", 0.1133, 0.1384, 0.8903], ["La", 0.1659, 0.686, 0.772], ["La", 0.6135, 0.7816, 0.8698], ["O", 0.5002, 0.1765, 0.7061], ["O", 0.8366, 0.2791, 0.7126], ["O", 0.155, 0.6623, 0.7154], ["O", 0.7805, 0.0291, 0.8636], ["O", 0.9934, 0.5215, 0.6544], ["La", 0.6888, 0.8694, 0.76], ["La", 0.1073, 0.4725, 0.8621], ["O", 0.3212, 0.9499, 0.7921], ["O", 0.4842, 0.0051, 0.9613], ["La", 0.6612, 0.213, 0.7456], ["O", 0.5265, 0.9971, 0.6549], ["La", 0.2766, 0.868, 0.8524], ["O", 0.9311, 0.3212, 0.8951], ["O", 0.8357, 0.67, 0.9632], ["La", 0.8384, 0.6743, 0.7943], ["O", 0.1332, 0.3063, 0.9635], ["La", 0.711, 0.2018, 0.8575], ["O", 0.6214, 0.4871, 0.7061], ["La", 0.1293, 0.0329, 0.7605], ["Ta", 0.6413, 0.6654, 0.6844], ["O", 0.3282, 0.3044, 0.701], ["O", 0.832, 0.6459, 0.9055], ["La", 0.7703, 0.0461, 0.6881], ["O", 0.3373, 0.5997, 0.7674], ["O", 0.2377, 0.1419, 0.8188], ["Ta", 0.5062, 0.3119, 0.6809], ["O", 0.1542, 0.0009, 0.7077], ["O", 0.5784, 0.8257, 0.8116], ["La", 0.3366, 0.4215, 0.9363], ["Ta", 0.4176, 0.1431, 0.804], ["O", 0.6553, 0.8133, 0.655], ["O", 0.3415, 0.6431, 0.9632], ["O", 0.9733, 0.4413, 0.7744], ["O", 0.3215, 0.6534, 0.6549], ["O", 0.1803, 0.8379, 0.6563], ["O", 0.4611, 0.306, 0.9108], ["La", 0.0851, 0.9288, 0.924], ["O", 0.6225, 0.2224, 0.8005], ["O", 0.8579, 0.2039, 0.6524], ["O", 0.1684, 0.8313, 0.9621], ["O", 0.5515, 0.6258, 0.9109], ["O", 0.0036, 0.2673, 0.8245], ["O", 0.8212, 0.1821, 0.9636], ["O", 0.9115, 0.9225, 0.7887], ["O", 0.2769, 0.6561, 0.8223], ["O", 0.6405, 0.1924, 0.9083], ["O", 0.6724, 0.8273, 0.9638], ["O", 0.1619, 0.3104, 0.6544], ["O", 0.0095, 0.0047, 0.6545], ["O", 0.3367, 0.1728, 0.9625], ["La", 0.4096, 0.445, 0.7445], ["O", 0.8345, 0.4647, 0.8584], ["Ta", 0.922, 0.6668, 0.8663], ["O", 0.0278, 0.6939, 0.8243], ["O", 0.097, 0.6662, 0.8881], ["O", 0.3353, 0.178, 0.6536], ["La", 0.3409, 0.2899, 0.8662], ["La", 0.0567, 0.4183, 0.6897], ["O", 0.0116, 0.5093, 0.9628], ["O", 0.015, 0.7718, 0.7554], ["O", 0.4499, 0.1314, 0.8475], ["La", 0.3178, 0.7805, 0.9289], ["O", 0.5466, 0.5304, 0.9649], ["O", 0.9943, 0.001, 0.9626], ["O", 0.5901, 0.9696, 0.7276], ["O", 0.8038, 0.7327, 0.8448], ["La", 0.3784, 0.8257, 0.6898], ["O", 0.2723, 0.4523, 0.888], ["Ta", 0.1523, 0.1457, 0.6823], ["O", 0.8146, 0.1241, 0.7706], ["O", 0.4944, 0.6593, 0.7081], ["O", 0.1441, 0.2773, 0.7641], ["O", 0.5927, 0.6204, 0.7776]]}, "definitions": "The barrier for holes is the channel's valence edge less the insulator's, and that for electrons is the insulator's conduction edge less the channel's. By our own rule, the glass's valence edge passes over one filled level for every 20 anions, which in oxides usually puts it 0.2 to 0.7 eV under the highest, and with nitrogen can put it further. Its conduction edge passes over up to as many empty levels that are spread over fewer than ten atoms.", "run_times": ["r²SCAN and HSE06 on the channel's crystal (8 atoms): 8 s on 16 vCPUs (Intel Xeon).", "melt, quench and vibrations of the glass with PET-MAD, 6 runs (95 atoms): 2,157 to 3,503 s each on 4 vCPUs (AMD EPYC).", "r²SCAN relaxation of the glass in the DFT code, 6 runs (95 atoms): 153 to 1,189 s each on 16 vCPUs (AMD EPYC, Intel Xeon).", "levels of the glass in the DFT code, once with HSE06 and twice with dielectric-dependent PBE0, 6 runs (95 atoms): 379 to 467 s each on 16 vCPUs (AMD EPYC, Intel Xeon).", "melt and quench of the insulator on the channel with PET-MAD, 10 runs (264 atoms): 1,198 to 1,435 s each on 16 vCPUs (AMD EPYC).", "r²SCAN relaxation of the stack in the DFT code, 10 runs (360 atoms): 215 to 1,100 s each on 16 vCPUs (AMD EPYC, Intel Xeon)."]}